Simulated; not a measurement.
{"formula": "KMgBO3", "space_group": "P2_13", "property": "infrared spectrum", "method": {"name": "r²SCAN, from the harmonic vibrations at Γ and the Born charges", "program": "dft", "known_error": "In our tests of r²SCAN on 200 measured infrared and Raman lines of 41 crystals, half of the frequencies were within 1.6% and nine in ten within 7%, soft ones worst, but no intensity was compared with a measurement."}, "notes": ["By symmetry, the optical modes are 6A + 6E, seen in Raman spectra alone; and 17T, seen in both Raman and infrared spectra.", "Only a few kinds of bond are examined in naming a mode's motion, so it may also stretch others.", "The lines are at their harmonic, transverse frequencies. Stability away from Γ wasn't calculated. Intensities are areas, averaged over directions and for a mole of the formula as it's written. A relative one has the largest as 100, and is null where symmetry forbids the line. Only the main shares of the kinetic energy are given.", "The remaining notes are on the crystal's structure and ground state.", "The gap in r²SCAN is typically 20 to 30% too narrow, by our tests."], "values": {"infrared_active_lines": 17, "strongest_line_cm-1": 1334, "its_intensity_km_per_mol": 1645, "total_intensity_km_per_mol": 2939, "highest_polar_longitudinal_frequency_cm-1": 1392, "lines": [{"frequency_cm-1": 102, "symmetry": "A", "relative_intensity": null, "raman_active": true, "kinetic_energy": "O 43%, K 42%"}, {"frequency_cm-1": 117, "symmetry": "E", "relative_intensity": null, "raman_active": true, "kinetic_energy": "K 75%, O 17%"}, {"frequency_cm-1": 123, "symmetry": "T", "relative_intensity": 0, "raman_active": true, "kinetic_energy": "K 85%"}, {"frequency_cm-1": 134, "symmetry": "T", "relative_intensity": 1, "raman_active": true, "kinetic_energy": "K 90%"}, {"frequency_cm-1": 147, "symmetry": "E", "relative_intensity": null, "raman_active": true, "kinetic_energy": "O 53%, K 24%, Mg 15%"}, {"frequency_cm-1": 151, "symmetry": "A", "relative_intensity": null, "raman_active": true, "kinetic_energy": "K 58%, O 32%"}, {"frequency_cm-1": 151, "symmetry": "T", "relative_intensity": 10, "raman_active": true, "kinetic_energy": "K 71%, O 18%"}, {"frequency_cm-1": 189, "symmetry": "T", "relative_intensity": 0, "raman_active": true, "kinetic_energy": "O 83%", "motion": "turns BO₃ groups"}, {"frequency_cm-1": 212, "symmetry": "T", "relative_intensity": 0, "raman_active": true, "kinetic_energy": "O 88%", "motion": "turns BO₃ groups"}, {"frequency_cm-1": 235, "symmetry": "A", "relative_intensity": null, "raman_active": true, "kinetic_energy": "Mg 78%, O 18%"}, {"frequency_cm-1": 235, "symmetry": "T", "relative_intensity": 3, "raman_active": true, "kinetic_energy": "O 62%, Mg 22%"}, {"frequency_cm-1": 245, "symmetry": "E", "relative_intensity": null, "raman_active": true, "kinetic_energy": "O 86%", "motion": "turns BO₃ groups"}, {"frequency_cm-1": 265, "symmetry": "T", "relative_intensity": 0, "raman_active": true, "kinetic_energy": "O 69%, Mg 24%", "motion": "stretches Mg–O"}, {"frequency_cm-1": 285, "symmetry": "T", "relative_intensity": 0, "raman_active": true, "kinetic_energy": "O 71%", "motion": "shifts BO₃ groups"}, {"frequency_cm-1": 310, "symmetry": "T", "relative_intensity": 0, "raman_active": true, "kinetic_energy": "O 48%, Mg 46%", "motion": "stretches Mg–O"}, {"frequency_cm-1": 370, "symmetry": "A", "relative_intensity": null, "raman_active": true, "kinetic_energy": "O 87%", "motion": "turns BO₃ groups"}, {"frequency_cm-1": 381, "symmetry": "E", "relative_intensity": null, "raman_active": true, "kinetic_energy": "Mg 71%, O 26%", "motion": "stretches Mg–O"}, {"frequency_cm-1": 381, "symmetry": "T", "relative_intensity": 48, "raman_active": true, "kinetic_energy": "Mg 69%, O 27%", "motion": "stretches Mg–O"}, {"frequency_cm-1": 416, "symmetry": "T", "relative_intensity": 2, "raman_active": true, "kinetic_energy": "Mg 79%, O 17%", "motion": "stretches Mg–O"}, {"frequency_cm-1": 622, "symmetry": "E", "relative_intensity": null, "raman_active": true, "kinetic_energy": "O 94%", "motion": "bends BO₃ groups"}, {"frequency_cm-1": 637, "symmetry": "T", "relative_intensity": 7, "raman_active": true, "kinetic_energy": "O 92%", "motion": "bends BO₃ groups"}, {"frequency_cm-1": 658, "symmetry": "T", "relative_intensity": 0, "raman_active": true, "kinetic_energy": "O 96%", "motion": "bends BO₃ groups"}, {"frequency_cm-1": 734, "symmetry": "A", "relative_intensity": null, "raman_active": true, "kinetic_energy": "B 79%, O 20%", "motion": "bends BO₃ groups"}, {"frequency_cm-1": 742, "symmetry": "T", "relative_intensity": 6, "raman_active": true, "kinetic_energy": "B 77%, O 23%", "motion": "bends BO₃ groups"}, {"frequency_cm-1": 927, "symmetry": "T", "relative_intensity": 0, "raman_active": true, "kinetic_energy": "O 100%", "motion": "stretches B–O symmetrically"}, {"frequency_cm-1": 929, "symmetry": "A", "relative_intensity": null, "raman_active": true, "kinetic_energy": "O 100%", "motion": "stretches B–O symmetrically"}, {"frequency_cm-1": 1312, "symmetry": "E", "relative_intensity": null, "raman_active": true, "kinetic_energy": "B 75%, O 24%", "motion": "stretches B–O antisymmetrically"}, {"frequency_cm-1": 1320, "symmetry": "T", "relative_intensity": 0, "raman_active": true, "kinetic_energy": "B 75%, O 25%", "motion": "stretches B–O antisymmetrically"}, {"frequency_cm-1": 1334, "symmetry": "T", "relative_intensity": 100, "raman_active": true, "kinetic_energy": "B 74%, O 26%", "motion": "stretches B–O antisymmetrically"}]}, "structure": {"cell": {"a": 6.813}, "sites": [["K", "4a", 0.1152, 0.1152, 0.1152], ["Mg", "4a", 0.3939, 0.3939, 0.3939], ["B", "4a", 0.8444, 0.8444, 0.8444], ["O", "12b", 0.0047, 0.3345, 0.7891]], "relaxed_in": "r²SCAN", "starting_structure": "a measured one from the Crystallography Open Database"}, "ground_state": {"method": "r²SCAN", "program": "dft", "energy_above_hull_meV_per_atom": 1, "magnetic_order": "none"}, "notes_on_the_results": {"notes": ["The Born charges, as means over directions and each element's atoms, are 1.20 for K, 1.89 for Mg, 1.62 for B and −1.57 for O. A line's dipole needn't follow from the mean Born charges, since their principal values run from 0.31 to 2.27 for B and from −2.07 to −1.02 for O. A flat surface's strongest phonon polariton, at which the permittivity is −1, lies at 1375 cm⁻¹."]}, "run_times": {"this_property": ["r²SCAN DFPT Γ-point phonons, permittivity and Born charges with their ground state (24 atoms, 32 k-points, further k-points of its own for the field's response): 35 s on 16 vCPUs (AMD EPYC)."]}}